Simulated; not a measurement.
{"formula": "Li4BiCoO6", "space_group": "C2", "property": "orbital make-up of the electronic states", "method": {"name": "r²SCAN+U (U = 2.3 eV on Co), with Löwdin's projections of the states", "program": "our DFT code", "known_error": "In our tests on eleven compounds of Cr to Ni, VASP's U, which acts on other orbitals than our DFT code's, gave the d states 1 to 9 points more of the valence edge, in one made the lowest empty state another band's, and moved the d states' centre up by up to 0.4 eV and the anion's p down by up to 0.6 in the five where those were compared, while another choice of orbitals often changes a share by 10 to 60% of itself."}, "notes": ["Our DFT code projects the states on free atoms' orbitals, made orthogonal by Löwdin's method, and our own script averages over energy, so counts and shares are approximate.", "A shell's centre is the mean energy of the middle 80% of its filled states, over all its element's atoms, and its marks are the means around their 10% and 90% points. Its count includes its share of the bonds, so a formally empty shell has one too.", "What a shell has below the lowest energy that is counted, as in the 2s bands of N, O and F, is left out, so its count can be short.", "Energies are from the valence-band top, and states are counted down to −12 eV, or −17 for Bi 6s. A shell may have gaps between its marks, so its centre is a mean and needn't be a level. Weight in a distant band can pull a mark far out, and the centre too.", "The U lowers the filled states of the shell that it acts on and raises the empty ones, so these figures depend on its size.", "The shares of the highest filled and the lowest empty state are means over any states that are degenerate with them. Those within 0.3 eV can differ, since a flatter band nearby can outweigh that state.", "The rest of the states lies in shells that aren't named, such as most elements' outer s, or in no orbital, as between the atoms. Most metals' empty p shells aren't projected on, so their neighbours' counts and shares take in part of that weight.", "These states are calculated without spin–orbit coupling, which would split Bi 6p.", "The remaining notes are on the crystal's structure and ground state.", "In a compound of low-spin Fe, Co or Ni without moments, the gap in r²SCAN+U can be too wide as well as too narrow."], "structure": {"cell": {"a": 5.141, "b": 9.04, "c": 5.098, "beta": 108.03}, "sites": [["Li", "2a", 0, 0, 0], ["Li", "2a", 0, 0.294, 0], ["Li", "2a", 0, 0.6176, 0], ["Li", "2b", 0, 0.4686, 0.5], ["Bi", "2b", 0, 0.8027, 0.5], ["Co", "2b", 0, 0.1342, 0.5], ["O", "4c", 0.2211, 0.9798, 0.7332], ["O", "4c", 0.2281, 0.2832, 0.7306], ["O", "4c", 0.2364, 0.1382, 0.2702]], "relaxed_in": "r²SCAN+U (U = 2.3 eV on Co)", "starting_structure": "a calculated one from the Open Quantum Materials Database"}, "values": {"filled_shells": {"Bi 6s": {"electrons_per_atom": 1.0, "centre_eV": -8.85, "lower_mark_eV": -9.0, "upper_mark_eV": -6.4}, "Bi 6p": {"electrons_per_atom": 1.1, "centre_eV": -4.34, "lower_mark_eV": -5.1, "upper_mark_eV": -2.0}, "Co 3d": {"electrons_per_atom": 7.2, "centre_eV": -1.72, "lower_mark_eV": -4.2, "upper_mark_eV": -0.2}, "O 2p": {"electrons_per_atom": 5.1, "centre_eV": -2.31, "lower_mark_eV": -4.7, "upper_mark_eV": -0.6}}, "shares_within_0.3_eV_of_the_valence_band_top_percent": {"O 2p": 50, "Co 3d": 48, "the rest": 2}, "shares_within_0.3_eV_of_the_conduction_band_bottom_percent": {"O 2p": 54, "Bi 6s": 22, "Co 3d": 3, "the rest": 21}, "shares_of_the_highest_filled_state_percent": {"O 2p": 54, "Co 3d": 44, "the rest": 1}, "shares_of_the_lowest_empty_state_percent": {"O 2p": 49, "Bi 6s": 20, "Co 3d": 3, "the rest": 28}}, "ground_state": {"method": "r²SCAN+U", "program": "our DFT code", "energy_above_hull_meV_per_atom": 2, "magnetic_order": "none"}, "run_times": {"this_property": ["Our DFT code, r²SCAN+U single point with density of states (12 atoms, 180 k-points, 2,028-point k-mesh for the density of states): 37 s on 16 vCPUs (AMD EPYC)."]}}